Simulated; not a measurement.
{"formula": "Mg3Nb6O11", "space_group": "P-3m1", "property": "relaxed structure and formation energy", "method": {"name": "r²SCAN", "program": "dft", "known_error": "On oxides and halides in our tests, it missed measured formation enthalpies by 0.07 eV per atom and volumes by 1% on average. Its competing phases and elements may have used one too. Put on one zero, their energies agreed within 0.13 meV per atom in nine of ten, but about one magnetic run in fifty ended in another state."}, "notes": ["A learned potential took the relaxation's first steps, and DFT finished it. No distortion of lower symmetry was looked for, except any that an order of spins or orbitals brings, so the crystal may be unstable against one.", "The hull is built from a list of measured and predicted phases of these elements, in the same method. Most of those were relaxed by a learned potential and then loosely by DFT, which in a few left the potential's cell as it was.", "In our tests the cohesive energies of 22 transition metals missed by 0.4 eV per atom on average, and a compound carries its elements' errors in proportion.", "A label such as Mg1 counts that element's sites, in the structure's order.", "The formation energy is relative to hcp Mg, bcc Nb and O₂ molecules.", "Our list of phases has no other structure of this formula, so none was compared."], "caution": "Some of these results are doubtful; see the notes after them.", "values": {"formation_energy_eV_per_atom": -2.684, "energy_above_hull_meV_per_atom": 0, "cohesive_energy_eV_per_atom": 6.43, "band_gap_eV": 0.5, "gap_is_direct": false, "least_direct_gap_eV": 1.0, "density_g_per_cm3": 5.66, "volume_Å3_per_atom": 11.83, "magnetic_order": "none", "dimensions_of_bonding": 3, "is_polar": false, "nearest_neighbours_Å": {"Mg–O": 1.97, "Nb–O": 2.08}, "neighbours": {"Mg1": "6 O at 2.08 Å [MgO₆ octahedron, angles 85 to 95°]", "Mg2": "4 O (1 at 1.97 and 3 at 2.00 Å) [MgO₄ tetrahedron]", "Nb": "5 O (2 at 2.08, 2 at 2.14 and 1 at 2.22 Å) and 4 Nb at 2.80 Å [NbO₅ square pyramid]", "O1": "1 Mg at 1.97 Å and 3 Nb at 2.22 Å", "O2": "4 Nb at 2.14 Å", "O3": "2 Mg at 2.00 and 2.08 Å and 2 Nb at 2.08 Å"}, "shortest_distances_of_other_pairs_Å": {"Mg–Nb": 3.05, "Mg–Mg": 3.54}, "lowest_mixture_of_other_formulas": [{"formula": "MgNb2O4", "space_group": "Pnnm", "share_of_atoms": 0.933, "formation_energy_eV_per_atom": -2.751, "structure_is_from": "our own calculations"}, {"formula": "MgO", "space_group": "Fm-3m", "share_of_atoms": 0.033, "formation_energy_eV_per_atom": -2.973, "structure_is_from": "the Materials Project"}, {"formula": "Nb", "share_of_atoms": 0.033}], "energy_above_that_mixture_meV_per_atom": -18}, "measured": ["Measured at an unlisted temperature: a = 6.042 Å and c = 7.468 Å (Chemica Scripta 11, 97, 1977; COD 1530351). The relaxed volume is 0.2% larger. In the measured cell, the relaxed fractional coordinates put every atom within 0.02 Å of its measured place.", "Measured: volume 11.80 Å³/atom (diffraction)."], "structure": {"cell": {"a": 6.049, "c": 7.467}, "sites": [["Mg", "1a", 0, 0, 0], ["Mg", "2d", "1/3", "2/3", 0.0765], ["Nb", "6i", 0.1544, 0.8456, 0.653], ["O", "2d", "1/3", "2/3", 0.8123], ["O", "3f", 0.5, 0, 0.5], ["O", "6i", 0.1559, 0.8441, 0.1733]], "relaxed_in": "r²SCAN", "before_relaxation": {"source": "a measured one from the Crystallography Open Database", "space_group": "P-3m1", "cell": {"a": 6.042, "c": 7.468}, "sites": [["Mg", "1a", 0, 0, 0], ["Mg", "2d", "1/3", "2/3", 0.075], ["Nb", "6i", 0.155, 0.845, 0.6541], ["O", "2d", "1/3", "2/3", 0.81], ["O", "3f", 0.5, 0, 0.5], ["O", "6i", 0.157, 0.843, 0.172]]}}, "notes_on_the_results": {"notes": ["With a gap as narrow as this crystal's, r²SCAN can put the wrong valley lowest, as it does in Ge.", "Through its 6 O, Mg1 shares edges with 6 Nb, and corners with 6 Mg (Mg–O–Mg 120°). Through its 4 O, Mg2 shares corners with 3 Mg (Mg–O–Mg 120°) and 9 Nb. Through its 5 O, Nb shares edges with 1 Mg and 2 Nb, and corners with 3 Mg and 6 Nb (Nb–O–Nb 82 to 180°).", "The relaxed crystal is itself among the listed phases, one from the Materials Project, and the Materials Project or the COD lists a sample in its space group.", "No lower state came from starting with parallel or opposed spins.", "The band gap is indirect, from Γ to L. The least direct gap lies at a point near k = (0.09, 0.36, 0.48). Here k is in the reciprocal axes of the conventional cell.", "At its size, the gap in r²SCAN is typically 20 to 40% too narrow, by our tests, and can be under half the real one."]}, "run_times": {"relaxation_and_ground_state": ["r²SCAN single point, 4 runs (20 atoms): from 6 s (36 k-points, spin-polarised) to 23 s (4×4×4 k-mesh, spin-polarised, light settings) on 4 vCPUs, summing to 51 s.", "r²SCAN relaxation (20 atoms, 100 k-points, 7 steps): 6 s on 16 vCPUs (AMD EPYC).", "r²SCAN single point with band energies (20 atoms, 5×5×5 k-mesh, bands at 84 k-points): 8 s on 16 vCPUs (AMD EPYC).", "r²SCAN single point with band energies, 2 runs (20 atoms, 5×5×5 k-mesh): 10 s (bands at 21 k-points) and 19 s (bands at 51 k-points) on 4 vCPUs (Intel Xeon).", "Together these used 9.1 vCPU-minutes."]}}